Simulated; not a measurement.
{"formula": "CaB6", "space_group": "Pm-3m", "property": "relaxed structure and ground state", "method": {"name": "r²SCANh", "program": "dft", "in_general": "The crystal is relaxed with density functional theory in a plane-wave PAW code, using r²SCANh, a hybrid of r²SCAN with a tenth of exact exchange, with spin. DFT starts from a learned potential's guess (PET-MAD or PET-OMat) where that lies near the starting structure, and from the starting structure too where the guess goes far. A few collinear magnetic orders are tried wherever a moment survives, and the relaxation keeps the starting symmetry unless such an order lowers it. All this is at 0 K, for perfectly ordered crystals, without zero-point energy, spin–orbit coupling, a Hubbard U or long-range dispersion forces. Here r²SCAN relaxes each crystal first and searches its magnetic orders. r²SCANh then relaxes it again on a coarser k-mesh, and its energy is corrected to the usual mesh by the change that r²SCAN shows between the two. That leaves an error of about 2 meV per atom in an insulator, and up to 20 in a metal. Where both functionals give a crystal no moments and a gap of over 0.15 eV, and r²SCAN shows that the coarser mesh displaces its structure, that is corrected in the same way."}, "values": {"volume_Å3_per_atom": 10.09, "density_g_per_cm3": 2.47, "formation_energy_eV_per_atom": -0.479, "band_gap_eV": 0.38, "least_direct_gap_eV": 0.38, "magnetic_order": "none"}, "structure": {"cell": {"a": 4.134}, "sites": [["Ca", "1a", 0, 0, 0], ["B", "6f", 0.2023, 0.5, 0.5]], "relaxed_in": "r²SCANh", "starting_structure": "a measured one from the Crystallography Open Database", "before_relaxation": {"space_group": "Pm-3m", "cell": {"a": 4.15}, "sites": [["Ca", "1a", 0, 0, 0], ["B", "6f", 0.2, 0.5, 0.5]]}}, "measured": ["Measured at an unlisted temperature: a = 4.150 Å (Zeitschrift für Physikalische Chemie, Abteilung B: Chemie der Elementarprozesse, Aufbau der Materie 19, 314, 1932; COD 1010302). Cells that old were often given in kX units, and so may be 0.2% too short. The relaxed volume is 1.1% smaller. In the measured cell, the relaxed fractional coordinates put every atom within 0.01 Å of its measured place."], "notes_on_the_results": {"notes": ["Relaxed CaB₆: space group Pm-3m, 7 atoms in the primitive cell, 10.09 Å³ per atom, 2.47 g/cm³", "Neighbours: Ca has 24 B at 3.04 Å. B has 5 B (1 at 1.67 and 4 at 1.74 Å) and 4 Ca at 3.04 Å.", "Formation energy: −0.479 eV per atom, from fcc Ca (space group Fm-3m) and α-rhombohedral B (space group R-3m).", "Magnetism: no moments.", "r²SCAN had relaxed the crystal to 10.11 Å³ per atom.", "Band gap (r²SCANh): 0.38 eV, direct, at X. On this structure r²SCAN has no gap."]}, "run_times": {"this_calculation": ["r²SCAN single point, 6 runs (7 atoms): from 3 s (1,372 k-points) to 6 s (128 k-points, spin-polarised) on 4 vCPUs, summing to 22 s.", "r²SCAN relaxation (7 atoms, 9×9×9 k-mesh, 5 steps): 5 s on 4 vCPUs (AMD EPYC).", "r²SCANh relaxation (7 atoms, 256 k-points, 5 steps): 13 s on 16 vCPUs (AMD EPYC).", "r²SCAN single point with band energies, 4 runs (7 atoms, 686 k-points): from 4 s (bands at 21 k-points) to 9 s (bands at 346 k-points) on 4 vCPUs (Intel Xeon), summing to 25 s.", "r²SCANh single point (7 atoms, 256 k-points): 7 s on 16 vCPUs (Intel Xeon).", "r²SCANh single point with band energies, 3 runs (7 atoms, 256 k-points): from 6 s to 7 s (both of those: bands at 4 k-points) on 16 vCPUs (AMD EPYC), summing to 20 s.", "Together these used 14 vCPU-minutes."]}}